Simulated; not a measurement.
{"formula": "SrCu7F12", "space_group": "Immm", "property": "relaxed structure and formation energy", "method": {"name": "r²SCAN+U (U = 3 eV on Cu)", "program": "dft", "known_error": "On oxides, oxysalts and halides of mono- and divalent Cu in our tests, each left out of the fit of its elements' energies, it missed measured formation enthalpies by 0.02 eV per atom on average. Its competing phases and elements may have used any of our builds. Put on one zero, their energies agreed within 0.13 meV per atom in nine of ten, but about one magnetic run in fifty ended in another state."}, "notes": ["A learned potential took the relaxation's first steps, and DFT finished it. No distortion of lower symmetry was looked for, except any that an order of spins or orbitals brings, so the crystal may be unstable against one.", "The hull is built from a list of measured and predicted phases of these elements, in the same method. Most of those were relaxed by a learned potential and then loosely by DFT, which in a few left the potential's cell as it was.", "The energies of the metals with a U, and of O₂, F₂ and Cl₂, each have a shift that is fitted to measured formation enthalpies.", "The states at the Fermi level are averaged over about 0.1 eV.", "A label such as Cu1 counts that element's sites, in the structure's order.", "The formation energy is relative to fcc Sr (ferromagnetic in r²SCAN, unlike the real metal; the moments lower that metal by about 8 meV per Sr atom), Cu's fitted energy and F₂'s fitted energy.", "Our list of phases has no other structure of this formula, so none was compared.", "r²SCAN+U can choose the wrong magnetic order, or give one to a crystal that really has none.", "With a U, an order of the d orbitals can distort a crystal far more than it really does."], "caution": "Some of these results are doubtful; see the notes after them.", "structure": {"cell": {"a": 7.512, "b": 7.704, "c": 8.298}, "sites": [["Sr", "2a", 0, 0, 0], ["Cu", "2b", 0, 0.5, 0.5], ["Cu", "2c", 0.5, 0.5, 0], ["Cu", "2d", 0.5, 0, 0.5], ["Cu", "8k", 0.25, 0.25, 0.25], ["F", "8l", 0, 0.2901, 0.1651], ["F", "8m", 0.1793, 0, 0.2915], ["F", "8n", 0.3132, 0.1686, 0]], "relaxed_in": "r²SCAN+U (U = 3 eV on Cu)", "before_relaxation": {"source": "a calculated one from the Alexandria database", "space_group": "Im-3", "cell": {"a": 7.917}, "sites": [["Sr", "2a", 0, 0, 0], ["Cu", "6b", 0, 0.5, 0.5], ["Cu", "8c", 0.25, 0.25, 0.25], ["F", "24g", 0, 0.1681, 0.3022]]}}, "values": {"formation_energy_eV_per_atom": -1.934, "energy_above_hull_meV_per_atom": 118, "band_gap_eV": 0.0, "states_at_fermi_level_per_eV_per_atom": 0.36, "unenhanced_sommerfeld_coefficient_mJ_per_K2_per_mol_of_atoms": 0.86, "density_g_per_cm3": 5.26, "volume_Å3_per_atom": 12.01, "magnetic_order": "ferromagnetic", "kind_of_order_is_decided_in_this_method": true, "net_moment_μB_per_formula_unit": 3.0, "dimensions_of_bonding": 3, "is_polar": false, "nearest_neighbours_Å": {"Cu–F": 1.91, "Sr–F": 2.62}, "neighbours": {"Sr": "12 F (4 at 2.62, 4 at 2.69 and 4 at 2.77 Å) [SrF₁₂ icosahedron]", "Cu1": "4 F at 1.91 Å [CuF₄ square, angles 86 to 94°]", "Cu2": "4 F at 2.19 Å [CuF₄ square, angles 76 to 104°]", "Cu3": "4 F at 2.12 Å [CuF₄ square, angles 81 to 99°]", "Cu4": "6 F (4 at 2.03 and 2 at 2.22 Å) [CuF₆ octahedron, angles 85 to 95°]", "F1 and F2": "3 Cu at 2.03 to 2.19 Å and 1 Sr at 2.62 to 2.77 Å", "F3": "3 Cu (1 at 1.91 and 2 at 2.22 Å) and 1 Sr at 2.69 Å"}, "shortest_distances_of_other_pairs_Å": {"Sr–Cu": 3.4, "Cu–Cu": 3.4}, "lowest_mixture_of_other_formulas": [{"formula": "CuF2", "space_group": "P2_1/c", "share_of_atoms": 0.6, "formation_energy_eV_per_atom": -1.878, "structure_is_from": "the Materials Project"}, {"formula": "SrCuF4", "space_group": "I4/mcm", "share_of_atoms": 0.3, "formation_energy_eV_per_atom": -3.081, "structure_is_from": "the Materials Project"}, {"formula": "Cu", "share_of_atoms": 0.1}], "energy_above_that_mixture_meV_per_atom": 118}, "notes_on_the_results": {"notes": ["The crystal's relaxation began in space group Im-3 with 20 atoms in the primitive cell, and didn't keep that symmetry.", "Through its 12 F, Sr shares faces with 8 Cu, and edges with 6 Cu. Through their 4 F, Cu1 to Cu3 each share edges with 2 Sr, and corners with 8 Cu (Cu–F–Cu 107 to 110°). Through its 6 F, Cu4 shares faces with 2 Sr, and corners with 12 Cu (Cu–F–Cu 107 to 144°).", "The lowest calculated mixture of competing phases rests on the fitted energy of Cu, with which that metal's compounds are usually off by 0.1 eV for each of its atoms, and seldom by over 0.3. Alloys and other metal-rich compounds of Cu are left out in r²SCAN+U, and one of them might lower the mixture.", "Occupations of the d shells' natural orbitals, out of 1 for each spin, with U = 3 eV on Cu: Cu3, majority 1.00 × 4, 0.98 and minority 1.00 × 3, 0.97, 0.96; Cu1, majority 1.00 × 3, 0.99, 0.98 and minority 1.00 × 3, 0.98, 0.37; Cu2, majority 1.00 × 4, 0.98 and minority 1.00 × 3, 0.98 × 2; Cu4, majority 1.00 × 3, 0.99 × 2 and minority 1.00 × 3, 0.99, 0.58.", "The electrons with a U may settle in several states, and this is the lowest that a search found in this cell. The orbitals with a U have less symmetry than the starting structure, and the atoms were free to follow.", "Its Fermi level lies about 0.7 eV below a gap of about 0.3 eV, with 3 holes between them for every 20 atoms.", "The crystal comes out as a metal with its U, which suits insulators: a U favours moments, and an order of charges or orbitals that would open a gap can be missed."]}, "run_times": {"relaxation_and_ground_state": ["The learned potential PET-MAD, first guess at the structure, which DFT may not use (20 atoms): 13 s on 4 vCPUs (AMD EPYC).", "r²SCAN+U single point (20 atoms, 32 k-points, spin-polarised): 73 s on 4 vCPUs (Intel Xeon).", "r²SCAN+U search for the lowest filling of the orbitals, 3 runs (20 atoms, spin-polarised, light settings): from 32 s (16 k-points) to 50 min (3×3×3 k-mesh) on 4 vCPUs (Intel Xeon), summing to 56 min.", "r²SCAN+U single point, 10 runs (20 atoms): from 14 s (3×3×3 k-mesh, spin-polarised, light settings) to 68 s (32 k-points, spin-polarised) on 4 vCPUs (Intel Xeon), summing to 7.3 min.", "r²SCAN+U single point, 16 runs (spin-polarised): from 12 s (20 atoms, 108 k-points, light settings) to 95 s (40 atoms, 54 k-points, light settings) on 16 vCPUs (Intel Xeon), summing to 8.6 min.", "r²SCAN+U relaxation, 4 runs (20 atoms, spin-polarised): from 25 s (192 k-points, 2 steps) to 2.3 min (192 k-points, 14 steps) on 16 vCPUs (Intel Xeon), summing to 5.4 min.", "r²SCAN+U single point with band energies, 2 runs (20 atoms, 384 k-points, spin-polarised): 53 s (bands at 4 k-points) and 1.7 min (bands at 145 k-points) on 16 vCPUs (Intel Xeon).", "Together these used 8.7 vCPU-hours."]}}